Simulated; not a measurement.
{"formula": "Sc5ZrAu6", "space_group": "Immm", "property": "magnetic moments under pressure", "method": {"name": "r²SCAN, from cells of slightly less and more volume with the shape and atoms relaxed, at 0 K", "program": "dft", "known_error": "In our tests of r²SCAN on three strongly magnetic metals, the net moment's fall with pressure was within 12% of the measured one in two of them, but three times too small in YFe₂, and in 29 crystals whose d ln m/d ln V was 1 or more, another meta-GGA found no magnetic order in half, and typically differed by a factor of two in the rest."}, "notes": ["The values leave out spin–orbit coupling.", "The remaining notes are on the crystal's structure and ground state.", "r²SCAN can give a metal moments that are too large, or that the real one lacks, and can choose the wrong order."], "caution": "Some of these results are doubtful; see the notes after them.", "values": {"log_moment_slope_with_log_volume": -0.24, "hydrostatic_bulk_modulus_GPa": 118}, "structure": {"cell": {"a": 4.735, "b": 7.024, "c": 14.01}, "sites": [["Sc", "2a", 0, 0, 0], ["Sc", "4i", 0, 0, 0.3462], ["Sc", "4j", 0.5, 0, 0.1749], ["Zr", "2d", 0.5, 0, 0.5], ["Au", "4h", 0, 0.2815, 0.5], ["Au", "8l", 0, 0.2306, 0.1698]], "relaxed_in": "r²SCAN", "starting_structure": "a calculated one from the Alexandria database"}, "ground_state": {"method": "r²SCAN", "program": "dft", "energy_above_hull_meV_per_atom": 25, "magnetic_order": "antiferromagnetic", "kind_of_order_is_decided_in_this_method": false}, "notes_on_the_results": {"notes": ["With 2% less and more volume (steps of 0.02 in ln V), and the shape and atoms relaxed, in the same magnetic order, the pressure changes by +2.46 and −2.25 GPa, which is a bulk modulus of 118 GPa. Each 1% of volume changes a by 0.36%, b by 0.24% and c by 0.39%.", "The integral of the spin density's size, which is 0.13 μB per atom, changes by +0.56% when squeezed and by −0.40% when stretched, so d ln m/d ln V is −0.24.", "Its elastic constants didn't settle whether the structure is mechanically stable, and these results are for it with its symmetry kept.", "The remaining notes are on the crystal's structure and ground state.", "The magnetic order is undecided, since the lowest states are too close to rank with confidence."]}, "run_times": {"this_property": ["r²SCAN relaxation in a fixed cell, 9 runs (24 atoms, 240 k-points, spin-polarised): from 3.9 min (3 steps) to 9.6 min (4 steps) on 16 vCPUs, summing to 47 min."]}}